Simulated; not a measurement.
{"formula": "Na2Ca3PuS6", "space_group": "C2/m", "property": "band gap", "method": {"name": "HSE06, without phonons or spin–orbit coupling", "program": "dft", "known_error": "We have no test on such magnets, and in our tests on four magnetic dioxides of actinides HSE06 missed the measured gap by 0.3 eV on average."}, "notes": ["The least direct gap is taken within one spin.", "Spin–orbit coupling, which is left out, splits a partly filled f shell, and may change this gap markedly.", "Coordinates of k are in the reciprocal axes of the conventional cell.", "The remaining notes are on the crystal's structure and ground state.", "A partly filled 5f shell has several states in r²SCAN, and a calculation can end in one that is up to 0.1 eV per atom above the lowest, with another gap and another ranking of the magnetic orders.", "r²SCAN puts the filled 5f levels of plutonium too high and the empty ones too low, so the real gap may be much wider than r²SCAN's.", "r²SCAN can choose the wrong magnetic order, or give one to a crystal that really has none."], "caution": "The crystal's structure or ground state is in some doubt; see the notes after the results.", "values": {"band_gap_eV": 1.81, "gap_type": "indirect", "valence_top_at": "Γ", "conduction_bottom_at": "zone-boundary point k = (0, 0, 0.5)", "least_direct_gap_eV": 1.95, "least_direct_gap_at": "zone-boundary point k = (0, 0, 0.5)", "band_gap_with_spin_orbit_eV": null}, "structure": {"cell": {"a": 6.959, "b": 12.024, "c": 6.942, "beta": 109.54}, "sites": [["Na", "4g", 0, 0.166, 0], ["Ca", "2c", 0, 0, 0.5], ["Ca", "4h", 0, 0.3293, 0.5], ["Pu", "2b", 0, 0.5, 0], ["S", "4i", 0.2698, 0, 0.2463], ["S", "8j", 0.2411, 0.3423, 0.2503]], "relaxed_in": "r²SCAN", "starting_structure": "a calculated one from the Alexandria database"}, "ground_state": {"method": "r²SCAN", "program": "dft", "energy_above_hull_meV_per_atom": 17, "band_gap_eV": 0.62, "band_gap_with_spin_orbit_eV": 0.69, "magnetic_order": "ferromagnetic", "kind_of_order_is_decided_in_this_method": false}, "notes_on_the_results": {"notes": ["Both edges belong to the majority spin.", "HSE06 with spin–orbit coupling isn't set up here for magnets. The change that the coupling makes in r²SCAN would leave a gap of 1.88 eV, but what it does to this partly filled shell there needn't hold in HSE06.", "The remaining notes are on the crystal's structure and ground state.", "The ground state's moments on plutonium are the spins alone, without the orbital moments that spin–orbit coupling brings. The real moments on plutonium, and their order, may be quite different, or they may vanish.", "The magnetic order is undecided, since the lowest states are too close to rank with confidence.", "The gap depends on the order: in r²SCAN and on the same k-points, another state, with opposed spins and no net moment, has a gap that is 0.12 eV wider."]}, "run_times": {"this_property": ["HSE06 single point with band energies (12 atoms, 3×3×3 k-mesh, bands at 5 k-points, spin-polarised): 4.9 min on 16 vCPUs (AMD EPYC).", "PBEsol+U single point, 3 runs (12 atoms, 12 k-points, spin-polarised): 13 to 58 s each on 4 vCPUs (Intel Xeon), summing to 92 s.", "PBEsol+U search for the lowest filling of the orbitals (12 atoms, 12 k-points, spin-polarised, light settings): 3.1 min on 4 vCPUs (Intel Xeon).", "HSE06 single point with band energies, with its SCF unconverged, 2 runs (12 atoms, 3×3×3 k-mesh, bands at 5 k-points, spin-polarised): 53 s to 2.0 min each on 16 vCPUs.", "Together these used 2.4 vCPU-hours."]}}